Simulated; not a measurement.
{"step": "HCOOH* → COOH* + H*", "covered_by": "acac*, 3 in the cell, or 1.8 a nm²", "abbreviations": {"acac": "acetylacetonate, C5H7O2"}, "face": "Mo(321)", "about": "Part of a network of reactions for the thermal atomic layer deposition of Mo on itself. The slab was cut from the crystal at rev-vdW-DF2's lattice (a = 3.149 Å), and is 8.2 Å thick, with its lowest 45% of atoms held. It has narrow (110) terraces, between close-packed steps. In rev-vdW-DF2's tests of this slab with Cl, CO and an adatom, a finer k-mesh than the energies' moved an energy of adsorption by up to 0.02 eV (0.9%), a wider cell (where the site was the same) by 0.010 eV (0.5%), and more held layers by 0.007 eV (0.4%), where the percentages are of those energies' mean size.", "method": "Plane-wave PAW DFT in our DFT code. rev-vdW-DF2 made the structures and vibrations, from starts that learned potentials proposed, and r²SCAN+rVV10, optB88-vdW and RPBE are single points on those structures. optB88-vdW is close kin to rev-vdW-DF2, so their agreement shows little. RPBE has no dispersion, so it binds large fragments too weakly, to the slab and to each other. A star marks what is adsorbed. Energies are electronic, with no zero-point energy unless they say so. PET-MAD ran with D3 dispersion. The slab is Mo99, with its lowest 45 atoms held, in a cell of 1.67 nm² by 27.5 Å, with a dipole correction. Its k-mesh is 2×2 shifted for structures and 2×2 shifted for energies, which are extrapolated from a Gaussian smearing of 0.2 eV. Each energy had a search for lower electronic states. rev-vdW-DF2's also tested for a magnet, and the other methods have spin only where it found one. In a bond or a structure the slab's atoms are marked (s) and the layer's (l), and z is from the slab's highest atom under the layer alone. Atoms count as bonded within 1.22 times the sum of their covalent radii plus 0.1 Å, and hollows of different stacking aren't told apart. Wavenumbers are with the slab held still, so by the reduced mass the stretch of a bond to one of its atoms is too low, by up to about half where that atom is much the lighter. The layer is held still too, so the stretch of a heavy atom's bond to one of its light atoms can be several times too low. The layer's copies are spectators, and whatever the equation names is added to them. Every structure has that same count, which stay whole on the slab but are arranged anew, and its energy is taken against the layer alone, as its own search arranged it, which needn't be the lowest way. What is added can squeeze the spectators into the rest of a small cell, which can cost more than on a wide face at this coverage. Only a metal atom that is added, bare or in a complex, may bond to spectators, and not if one of its ligands is their like. Any other bond to one counts as another species, and so as another step. Whether such a layer would form, or last at a process's temperature, isn't tested here. Each reactant and product is at its lowest found, in a cell of its own with the whole layer.", "the_layer_alone_in_rev-vdW-DF2": {"copies_by_their_bonds": {"C to 1 Mo; C to 2 Mo (×2); O to 2 Mo (×2)": 2, "O to 2 Mo (×2)": 1}}, "search": "The learned potential PET-MAD began 18 scans and 40 guesses with the bonds half made, tried tops in 64 further arrangements of the spectators, and refined the lowest. DFT tried 3 of its lowest paths, and a lower one may exist. Moves between sites, of the spectators too, are taken to be faster than the step.", "known_errors": ["Against 15 barriers of small molecules on Ru, Rh, Ir and NiAl, derived from measurements (three are those of functionals that match molecular beams, one of them RPBE), the mean absolute error was 0.41 eV (46% of the mean size) in rev-vdW-DF2, 0.50 (55%) in r²SCAN+rVV10, 0.35 (39%) in optB88-vdW and 0.16 (18%) in RPBE. On average rev-vdW-DF2 put the 7 from the gas 0.56 eV (77%) too low, the 5 splittings on the surface 0.29 eV (31%) too low and the 3 recombinations 0.28 eV (22%) too high. In rev-vdW-DF2, 29 differences between them of over 0.2 eV (0.87 on average) were 58% off, and 86% had the right sign. So rev-vdW-DF2 missed our pass mark (0.2 eV and 25%, with differences under 50% off and 85% right in sign). RPBE met it. Trends between faces are barely tested. No measured case had a halogen, a precursor or a large ligand, or was on Mo or a silicide.", "That check is of clean faces. Among spectators only two values were checked, water's binding among O on Ru and CO's barrier to burning among O on Rh (with 0.44 of a layer, against the measured 0.5), and the mean absolute error was 0.18 eV (20% of the mean size) in rev-vdW-DF2, 0.33 (37%) in r²SCAN+rVV10, 0.18 (21%) in optB88-vdW and 0.27 (30%) in RPBE. These are too few for a pass.", "A lower arrangement may exist. A fragment that is no step's reactant has seldom had such a start.", "Of 161 random states and tops on covered faces, a search twice as long from another seed found one lower by over 0.1 eV for 29 (18%), by 1.12 eV at most, and only a higher one for 25. It found one for 1 of the 2 that had none.", "In 14 random cases with no spin in the narrower cells, VASP's r²SCAN+rVV10 gave the saddles' heights over their two ends within 0.008 eV of this program's on average (1.0% of their mean size), and 0.04 eV at worst."], "outcome": "The top is a saddle that was converged on DFT's forces, with a negative curvature along its mode. DFT relaxations from its two sides gave the structures before and after it. Those could stop at 0.05 eV/Å, so either may be a shelf and no true minimum.", "top_above_the_reactants_eV": {"covered": {"rev-vdW-DF2": 0.23, "r²SCAN+rVV10": 0.23, "optB88-vdW": 0.29, "RPBE": 0.41, "range": "0.18 eV, 62% of their mean size (0.06 eV without RPBE)"}, "clean": {"rev-vdW-DF2": 0.31, "r²SCAN+rVV10": 0.3, "optB88-vdW": 0.37, "RPBE": 0.45}}, "top_above_the_free_molecule_eV": {"covered": {"rev-vdW-DF2": -1.53, "r²SCAN+rVV10": -1.85, "optB88-vdW": -1.49, "RPBE": -0.48, "range": "1.37 eV, 102% of their mean size (0.36 eV without RPBE)", "signs": "agree"}, "clean": {"rev-vdW-DF2": -1.45, "r²SCAN+rVV10": -1.75, "optB88-vdW": -1.39, "RPBE": -0.62}}, "top_above_the_products_eV": {"covered": {"rev-vdW-DF2": 1.06, "r²SCAN+rVV10": 1.18, "optB88-vdW": 0.92, "RPBE": 0.64, "range": "0.54 eV, 57% of their mean size (0.26 eV without RPBE)"}, "clean": {"rev-vdW-DF2": 0.91, "r²SCAN+rVV10": 0.98, "optB88-vdW": 0.95, "RPBE": 0.98}}, "reaction_energy_eV": {"covered": {"r²SCAN+rVV10": -0.95, "optB88-vdW": -0.63, "RPBE": -0.23, "signs": "agree"}, "clean": {"rev-vdW-DF2": -0.6, "r²SCAN+rVV10": -0.69, "optB88-vdW": -0.58, "RPBE": -0.54}}, "rise_of_the_top_from_the_clean_face_eV": {"r²SCAN+rVV10": -0.09, "optB88-vdW": -0.1, "RPBE": 0.14, "signs": "differ, but only by RPBE's"}, "rates": {"about": "By transition-state theory, at kT/h over the highest in free energy of the top and the two sides, with no tunnelling, diffusion or count of equivalent paths. Where two fragments meet, a constant is per site, and is to be multiplied by both coverages. The adsorbate's atoms vibrate harmonically on a rigid slab, with imaginary modes and those under 50 cm⁻¹ raised to that, which understates the entropy of what is loosely bound. They leave out the layer's own vibrations and the entropy of its arrangements.", "°C": [200, 300, 400], "forward": {"rev-vdW-DF2_zero_point_change_to_the_top_eV": -0.13, "rev-vdW-DF2_prefactor_over_the_top_at_300_°C_per_s": "4.1e+12", "log10_rate_constant_per_s": {"rev-vdW-DF2": [11.5, 11.7, 11.9], "r²SCAN+rVV10": [11.5, 11.7, 11.9], "optB88-vdW": [10.8, 11.2, 11.4], "RPBE": [9.6, 10.2, 10.6], "range": [1.9, 1.5, 1.3], "range_without_RPBE": [0.7, 0.5, 0.5]}}, "backward": {"rev-vdW-DF2_zero_point_change_to_the_top_eV": -0.02, "rev-vdW-DF2_prefactor_over_the_top_at_300_°C_per_s": "3.6e+12", "log10_rate_constant_per_s": {"rev-vdW-DF2": [1.5, 3.4, 4.8], "r²SCAN+rVV10": [0.2, 2.4, 3.9], "optB88-vdW": [3.0, 4.7, 5.9], "RPBE": [6.0, 7.2, 8.0], "range": [5.8, 4.8, 4.1], "range_without_RPBE": [2.8, 2.3, 2.0]}}, "from_the_gas": {"about": "Of an ideal gas that is trapped at every collision, and then either leaves or takes this step, on 15 sites a nm². It assumes a free way to where the path begins, which may be a ready hole in the layer, so the real chance may be orders of magnitude lower.", "collisions_per_site_and_s_at_10_Pa": [12000.0, 11000.0, 10000.0], "log10_chance_per_collision_if_the_way_in_is_free": {"rev-vdW-DF2": [0.0, 0.0, 0.0], "r²SCAN+rVV10": [0.0, 0.0, 0.0], "optB88-vdW": [0.0, 0.0, 0.0], "RPBE": [0.0, -0.1, -0.4], "range": [0.0, 0.1, 0.4], "range_without_RPBE": [0.0, 0.0, 0.0]}}}, "in_rev-vdW-DF2": {"apart": {"HCOOH*": "O to 1 Mo (×2); C to 2 Mo", "H*": "H to 2 Mo", "COOH*": "O to 2 Mo; C to 3 Mo"}, "along_the_path": {"before": {"eV_against_the_top_on_the_structures_mesh": -0.02, "parting_C2–H3_Å": 1.25, "bonded": "O to 2 Mo; C to 2 Mo; H to 1 Mo"}, "top": {"eV_against_the_top_on_the_structures_mesh": 0.0, "parting_C2–H3_Å": 1.41, "bonded": "O to 2 Mo; C to 2 Mo; H to 1 Mo"}, "after": {"eV_against_the_top_on_the_structures_mesh": -0.82, "parting_C2–H3_Å": 2.97, "bonded": "O to 2 Mo; C to 2 Mo; H to 3 Mo"}}, "at_the_top": {"bonds_to_the_slab_Å": {"O1–Mo(s)": [2.18, 2.28], "C2–Mo(s)": [2.13, 2.59], "H3–Mo(s)": [1.83]}, "own_bonds_Å": {"O1–C2": 1.35, "C2–O4": 1.37, "O4–H5": 0.98}, "bader_charge_e": -0.96, "bader_charges_e": {"O1": -1.13, "C2": 0.81, "H3": -0.13, "O4": -1.08, "H5": 0.56}, "work_function_eV": {"the_layer_alone": 3.55, "with_it": 3.63}, "wavenumbers_cm-1": "486i 106 146 240 252 364 517 535 674 808 995 1104 1274 1634 3487", "to_the_nearest_spectators_Å": ["O1–H(l) 2.47", "O4–H(l) 2.83", "H5–O(l) 3.30"], "structure_Å": "O1 0.00 0.00 1.48; C2 0.77 -1.04 1.09; H3 -0.09 -2.15 0.91; O4 1.65 -1.40 2.07; H5 2.19 -2.14 1.71; Mo(s) -1.68 -0.08 -0.06; Mo(s) 0.79 1.24 -0.13; Mo(s) 0.35 -1.83 -0.84; H(l) -1.22 -0.02 3.63; H(l) 3.15 0.96 2.55; O(l) 3.76 -5.04 1.52"}}, "notes": ["Some of the clean face's values are from a cell of another width."], "doubts": ["The barrier to getting through the layer from the gas has no estimate here, and may be what limits this step."], "run_times": ["a search for a fragment's layers with the learned potential PET-MAD (225 atoms): 10,186 s on 16 vCPUs (AMD EPYC).", "anneals by molecular dynamics, and relaxations with a learned potential, and not DFT (141 atoms): 88 s on one shared H100.", "relaxations with a learned potential, and not DFT (141 atoms): 3 s on one shared H100.", "rev-vdW-DF2 relaxation of a slab in our DFT code, 4 runs (141 atoms): 270 to 984 s each on 16 vCPUs (AMD EPYC).", "rev-vdW-DF2 single point on a slab in our DFT code, with a search for lower electronic states, 4 runs (141 to 146 atoms): 96 to 941 s each on 16 vCPUs (AMD EPYC, Intel Xeon).", "a search for a fragment's poses with the learned potential PET-MAD (104 atoms): 499 s on 16 vCPUs (Intel Xeon).", "a search for a step's saddles with the learned potential PET-MAD, 2 runs (104 to 146 atoms): 1,055 to 1,891 s each on 16 vCPUs (AMD EPYC, Intel Xeon).", "a search for a fragment's poses among spectators with the learned potential PET-MAD (146 atoms): 525 s on 16 vCPUs (AMD EPYC).", "rev-vdW-DF2 search for a saddle and its ends in our DFT code, with the learned potential PET-MAD choosing the steps (146 atoms): 5,561 s on 16 vCPUs (Intel Xeon).", "r²SCAN+rVV10 single point on a slab in our DFT code, with a search for lower electronic states, 2 runs (141 to 146 atoms): 347 to 461 s each on 16 vCPUs (AMD EPYC, Intel Xeon).", "optB88-vdW single point on a slab in our DFT code, with a search for lower electronic states, 2 runs (141 to 146 atoms): 177 to 267 s each on 16 vCPUs (AMD EPYC, Intel Xeon).", "RPBE single point on a slab in our DFT code, with a search for lower electronic states, 2 runs (141 to 146 atoms): 59 to 74 s each on 16 vCPUs (AMD EPYC).", "rev-vdW-DF2 force constants of an adsorbate by finite differences in our DFT code (146 atoms): 1,347 s on 16 vCPUs (AMD EPYC)."]}